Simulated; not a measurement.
{"material": "amorphous Zr₀.₈Ta₀.₂O₂.₁ on 4H-SiC", "family": "amorphous insulators on GaN and silicon carbide", "design": {"channel": "4H-SiC", "host": "Zr", "guest": "Ta", "share": 0.2, "nitrogen": 0}, "what": "one periodic stack of amorphous Zr₀.₈Ta₀.₂O₂.₁ and 4H-SiC(0001), with two interfaces", "formula": "Ta6Zr24C120H24O75Si120", "method": "Quenched from the melt with the learned potential PET-MAD, and partly relaxed in r²SCAN with the channel's inner planes held. The barriers use this stack's line-up, HSE06 edges for the channel, and dielectric-dependent PBE0 edges for the vibrating glass. The channel is two mirrored halves, whose backs are capped with hydrogen and face each other across a gap.", "check_against_measurements": {"summary": "Barriers for holes were compared with 18 photoemission values from three groups, mostly of simple oxides on GaN. A change of insulator within one group's values was 0.63 eV off, against 1.03 eV for predicting no change, but among the metal oxides alone it was hardly better than predicting no change. Barriers for electrons failed the same check (1.6 eV off, no better than no change), and oxynitrides, the interface's own dipole and the other properties are unchecked.", "properties": {"barrier for holes": {"bar": "missed, with an error in a change of 0.63 eV, where 0.5 was allowed and predicting no change gives 1.03", "least_change_taken_as_resolved": "0.65 eV"}}, "failed": {"barrier for electrons": "an error in a change of 1.63 eV, against a bar of 0.50 and 1.60 for predicting no change"}}, "known_limit": "Against 12 measured cases on GaN and SiC, ten of this method's conduction edges were within about 0.8 eV, as often high as low. MgO's was about 3 eV too low, and that of an oxide of Al and Ti 1.5 eV too high. So a change in the barrier for electrons between insulators was no better than predicting none.", "caveats": ["By our own rule, a cell is partly crystallised if its cations' strongest Bragg peak is over half a perfect crystal's. Glassy ones have 0.15 to 0.4 of it, and some lie between.", "The hybrid's gaps of these glasses can miss those of real films by about 2 eV either way. Silica's is 9.9 eV against a measured 8.9 (Afanas'ev and Stesmans, 2000), and MgO's barriers on GaN are 2.3 eV for holes and 0.1 for electrons, against a measured 1.2 and 2.8 (Supardan and colleagues, 2019)."], "quench_ps": 13.8, "partly_crystallised": false, "strongest_bragg_peak_of_the_cations": 0.333, "barriers_ev": {"electrons": 0.471, "holes": 1.943}, "r2scan_gap_at_one_k_point_ev": 2.59, "largest_force_left_ev_angstrom": 0.032, "structure_from_learned_potential": {"lattice_angstrom": [[9.228, 5.328, 0.0], [-9.228, 5.328, 0.0], [0.0, 0.0, 43.671]], "sites_fractional": [["Si", 0.0003, 0.5025, 0.628], ["Si", 0.1693, 0.8398, 0.6274], ["Si", 0.9954, 0.0005, 0.6286], ["Si", 0.1642, 0.3315, 0.6273], ["Si", 0.3303, 0.6624, 0.6278], ["Si", 0.3336, 0.1632, 0.6296], ["Si", 0.4952, 0.497, 0.6276], ["Si", 0.6646, 0.8323, 0.6278], ["Si", 0.4959, 0.9982, 0.6282], ["Si", 0.6655, 0.339, 0.6273], ["Si", 0.8411, 0.6718, 0.6272], ["Si", 0.8302, 0.1674, 0.6264], ["C", 0.1671, 0.6695, 0.6138], ["C", 0.334, 0.0014, 0.6127], ["C", 0.1662, 0.1653, 0.6147], ["C", 0.331, 0.4979, 0.6128], ["C", 0.4976, 0.8316, 0.6142], ["C", 0.4961, 0.332, 0.6134], ["C", 0.6668, 0.6647, 0.6144], ["C", 0.8299, 0.9998, 0.6129], ["C", 0.6629, 0.1679, 0.6142], ["C", 0.8347, 0.5022, 0.6131], ["C", 0.0027, 0.8385, 0.6127], ["C", 0.9994, 0.3348, 0.6132], ["Si", 0.1668, 0.6674, 0.5702], ["Si", 0.3333, 0.0004, 0.5699], ["Si", 0.1668, 0.1661, 0.5706], ["Si", 0.3329, 0.4994, 0.5697], ["Si", 0.4994, 0.8331, 0.5703], ["Si", 0.4988, 0.3328, 0.5701], ["Si", 0.6667, 0.666, 0.5704], ["Si", 0.8328, 0.9997, 0.5699], ["Si", 0.6655, 0.1667, 0.5702], ["Si", 0.8337, 0.5005, 0.5699], ["Si", 0.0007, 0.8346, 0.5698], ["Si", 0.0001, 0.3338, 0.5699], ["C", 0.1667, 0.5, 0.5556], ["C", 0.3333, 0.8333, 0.5556], ["C", 0.1667, 1.0, 0.5556], ["C", 0.3333, 0.3333, 0.5556], ["C", 0.5, 0.6667, 0.5556], ["C", 0.5, 0.1667, 0.5556], ["C", 0.6667, 0.5, 0.5556], ["C", 0.8333, 0.8333, 0.5556], ["C", 0.6667, 1.0, 0.5556], ["C", 0.8333, 0.3333, 0.5556], ["C", 0.0, 0.6667, 0.5556], ["C", 0.0, 0.1667, 0.5556], ["Si", 0.1667, 0.5, 0.5122], ["Si", 0.3333, 0.8333, 0.5122], ["Si", 0.1667, 1.0, 0.5122], ["Si", 0.3333, 0.3333, 0.5122], ["Si", 0.5, 0.6667, 0.5122], ["Si", 0.5, 0.1667, 0.5122], ["Si", 0.6667, 0.5, 0.5122], ["Si", 0.8333, 0.8333, 0.5122], ["Si", 0.6667, 1.0, 0.5122], ["Si", 0.8333, 0.3333, 0.5122], ["Si", 0.0, 0.6667, 0.5122], ["Si", 0.0, 0.1667, 0.5122], ["C", 0.1667, 0.6667, 0.4978], ["C", 0.3333, 0.0, 0.4978], ["C", 0.1667, 0.1667, 0.4978], ["C", 0.3333, 0.5, 0.4978], ["C", 0.5, 0.8333, 0.4978], ["C", 0.5, 0.3333, 0.4978], ["C", 0.6667, 0.6667, 0.4978], ["C", 0.8333, 0.0, 0.4978], ["C", 0.6667, 0.1667, 0.4978], ["C", 0.8333, 0.5, 0.4978], ["C", 0.0, 0.8333, 0.4978], ["C", 0.0, 0.3333, 0.4978], ["Si", 0.1667, 0.6667, 0.4545], ["Si", 0.3333, 0.0, 0.4545], ["Si", 0.1667, 0.1667, 0.4545], ["Si", 0.3333, 0.5, 0.4545], ["Si", 0.5, 0.8333, 0.4545], ["Si", 0.5, 0.3333, 0.4545], ["Si", 0.6667, 0.6667, 0.4545], ["Si", 0.8333, 0.0, 0.4545], ["Si", 0.6667, 0.1667, 0.4545], ["Si", 0.8333, 0.5, 0.4545], ["Si", 0.0, 0.8333, 0.4545], ["Si", 0.0, 0.3333, 0.4545], ["C", 1.0, 0.5, 0.4403], ["C", 0.1667, 0.8333, 0.4403], ["C", 0.0, 0.0, 0.4403], ["C", 0.1667, 0.3333, 0.4403], ["C", 0.3333, 0.6667, 0.4403], ["C", 0.3333, 0.1667, 0.4403], ["C", 0.5, 0.5, 0.4403], ["C", 0.6667, 0.8333, 0.4403], ["C", 0.5, 1.0, 0.4403], ["C", 0.6667, 0.3333, 0.4403], ["C", 0.8333, 0.6667, 0.4403], ["C", 0.8333, 0.1667, 0.4403], ["Si", 1.0, 0.5, 0.3969], ["Si", 0.1667, 0.8333, 0.3969], ["Si", 0.0, 0.0, 0.3969], ["Si", 0.1667, 0.3333, 0.3969], ["Si", 0.3333, 0.6667, 0.3969], ["Si", 0.3333, 0.1667, 0.3969], ["Si", 0.5, 0.5, 0.3969], ["Si", 0.6667, 0.8333, 0.3969], ["Si", 0.5, 1.0, 0.3969], ["Si", 0.6667, 0.3333, 0.3969], ["Si", 0.8333, 0.6667, 0.3969], ["Si", 0.8333, 0.1667, 0.3969], ["C", 0.1667, 0.6667, 0.3825], ["C", 0.3333, 0.0, 0.3825], ["C", 0.1667, 0.1667, 0.3825], ["C", 0.3333, 0.5, 0.3825], ["C", 0.5, 0.8333, 0.3825], ["C", 0.5, 0.3333, 0.3825], ["C", 0.6667, 0.6667, 0.3825], ["C", 0.8333, 0.0, 0.3825], ["C", 0.6667, 0.1667, 0.3825], ["C", 0.8333, 0.5, 0.3825], ["C", 0.0, 0.8333, 0.3825], ["C", 0.0, 0.3333, 0.3825], ["H", 0.1667, 0.6667, 0.358], ["H", 0.3333, 0.0, 0.358], ["H", 0.1667, 0.1667, 0.358], ["H", 0.3333, 0.5, 0.358], ["H", 0.5, 0.8333, 0.358], ["H", 0.5, 0.3333, 0.358], ["H", 0.6667, 0.6667, 0.358], ["H", 0.8333, 0.0, 0.358], ["H", 0.6667, 0.1667, 0.358], ["H", 0.8333, 0.5, 0.358], ["H", 0.0, 0.8333, 0.358], ["H", 0.0, 0.3333, 0.358], ["Si", 0.0006, 0.507, 0.9999], ["Si", 0.1705, 0.8381, 0.0003], ["Si", 0.0022, 0.0037, 1.0], ["Si", 0.1662, 0.332, 0.9996], ["Si", 0.3313, 0.669, 0.0006], ["Si", 0.3345, 0.1683, 0.9979], ["Si", 0.5022, 0.5085, 0.9991], ["Si", 0.6696, 0.8397, 0.9995], ["Si", 0.5016, 0.0049, 0.9985], ["Si", 0.6694, 0.3387, 0.9998], ["Si", 0.8327, 0.6706, 0.9992], ["Si", 0.8347, 0.1718, 0.0006], ["C", 0.1669, 0.67, 0.015], ["C", 0.3364, 0.0047, 0.014], ["C", 0.1695, 0.1688, 0.0142], ["C", 0.3324, 0.5017, 0.0139], ["C", 0.5008, 0.8368, 0.0132], ["C", 0.5005, 0.3378, 0.0125], ["C", 0.6684, 0.6726, 0.0141], ["C", 0.835, 0.004, 0.0145], ["C", 0.6666, 0.1704, 0.0143], ["C", 0.8342, 0.5048, 0.0144], ["C", 0.0009, 0.8354, 0.0136], ["C", 0.0023, 0.339, 0.0136], ["Si", 0.1665, 0.667, 0.0579], ["Si", 0.3341, 0.0012, 0.0573], ["Si", 0.1675, 0.167, 0.0574], ["Si", 0.3331, 0.5, 0.0574], ["Si", 0.5003, 0.8341, 0.0572], ["Si", 0.4997, 0.3339, 0.0568], ["Si", 0.6671, 0.6678, 0.0574], ["Si", 0.8335, 0.0004, 0.0576], ["Si", 0.6662, 0.1671, 0.0575], ["Si", 0.8335, 0.5009, 0.0576], ["Si", 1.0, 0.8334, 0.0572], ["Si", 0.0006, 0.3345, 0.0573], ["C", 0.1667, 0.5, 0.0719], ["C", 0.3333, 0.8333, 0.0719], ["C", 0.1667, 1.0, 0.0719], ["C", 0.3333, 0.3333, 0.0719], ["C", 0.5, 0.6667, 0.0719], ["C", 0.5, 0.1667, 0.0719], ["C", 0.6667, 0.5, 0.0719], ["C", 0.8333, 0.8333, 0.0719], ["C", 0.6667, 1.0, 0.0719], ["C", 0.8333, 0.3333, 0.0719], ["C", 0.0, 0.6667, 0.0719], ["C", 0.0, 0.1667, 0.0719], ["Si", 0.1667, 0.5, 0.1153], ["Si", 0.3333, 0.8333, 0.1153], ["Si", 0.1667, 1.0, 0.1153], ["Si", 0.3333, 0.3333, 0.1153], ["Si", 0.5, 0.6667, 0.1153], ["Si", 0.5, 0.1667, 0.1153], ["Si", 0.6667, 0.5, 0.1153], ["Si", 0.8333, 0.8333, 0.1153], ["Si", 0.6667, 1.0, 0.1153], ["Si", 0.8333, 0.3333, 0.1153], ["Si", 0.0, 0.6667, 0.1153], ["Si", 0.0, 0.1667, 0.1153], ["C", 0.1667, 0.6667, 0.1298], ["C", 0.3333, 0.0, 0.1298], ["C", 0.1667, 0.1667, 0.1298], ["C", 0.3333, 0.5, 0.1298], ["C", 0.5, 0.8333, 0.1298], ["C", 0.5, 0.3333, 0.1298], ["C", 0.6667, 0.6667, 0.1298], ["C", 0.8333, 0.0, 0.1298], ["C", 0.6667, 0.1667, 0.1298], ["C", 0.8333, 0.5, 0.1298], ["C", 0.0, 0.8333, 0.1298], ["C", 0.0, 0.3333, 0.1298], ["Si", 0.1667, 0.6667, 0.173], ["Si", 0.3333, 0.0, 0.173], ["Si", 0.1667, 0.1667, 0.173], ["Si", 0.3333, 0.5, 0.173], ["Si", 0.5, 0.8333, 0.173], ["Si", 0.5, 0.3333, 0.173], ["Si", 0.6667, 0.6667, 0.173], ["Si", 0.8333, 0.0, 0.173], ["Si", 0.6667, 0.1667, 0.173], ["Si", 0.8333, 0.5, 0.173], ["Si", 0.0, 0.8333, 0.173], ["Si", 0.0, 0.3333, 0.173], ["C", 1.0, 0.5, 0.1873], ["C", 0.1667, 0.8333, 0.1873], ["C", 0.0, 0.0, 0.1873], ["C", 0.1667, 0.3333, 0.1873], ["C", 0.3333, 0.6667, 0.1873], ["C", 0.3333, 0.1667, 0.1873], ["C", 0.5, 0.5, 0.1873], ["C", 0.6667, 0.8333, 0.1873], ["C", 0.5, 1.0, 0.1873], ["C", 0.6667, 0.3333, 0.1873], ["C", 0.8333, 0.6667, 0.1873], ["C", 0.8333, 0.1667, 0.1873], ["Si", 1.0, 0.5, 0.2306], ["Si", 0.1667, 0.8333, 0.2306], ["Si", 0.0, 0.0, 0.2306], ["Si", 0.1667, 0.3333, 0.2306], ["Si", 0.3333, 0.6667, 0.2306], ["Si", 0.3333, 0.1667, 0.2306], ["Si", 0.5, 0.5, 0.2306], ["Si", 0.6667, 0.8333, 0.2306], ["Si", 0.5, 1.0, 0.2306], ["Si", 0.6667, 0.3333, 0.2306], ["Si", 0.8333, 0.6667, 0.2306], ["Si", 0.8333, 0.1667, 0.2306], ["C", 0.1667, 0.6667, 0.2451], ["C", 0.3333, 0.0, 0.2451], ["C", 0.1667, 0.1667, 0.2451], ["C", 0.3333, 0.5, 0.2451], ["C", 0.5, 0.8333, 0.2451], ["C", 0.5, 0.3333, 0.2451], ["C", 0.6667, 0.6667, 0.2451], ["C", 0.8333, 0.0, 0.2451], ["C", 0.6667, 0.1667, 0.2451], ["C", 0.8333, 0.5, 0.2451], ["C", 0.0, 0.8333, 0.2451], ["C", 0.0, 0.3333, 0.2451], ["H", 0.1667, 0.6667, 0.2696], ["H", 0.3333, 0.0, 0.2696], ["H", 0.1667, 0.1667, 0.2696], ["H", 0.3333, 0.5, 0.2696], ["H", 0.5, 0.8333, 0.2696], ["H", 0.5, 0.3333, 0.2696], ["H", 0.6667, 0.6667, 0.2696], ["H", 0.8333, 0.0, 0.2696], ["H", 0.6667, 0.1667, 0.2696], ["H", 0.8333, 0.5, 0.2696], ["H", 0.0, 0.8333, 0.2696], ["H", 0.0, 0.3333, 0.2696], ["O", 0.9748, 0.9993, 0.6658], ["O", 0.283, 0.3196, 0.9077], ["O", 0.4707, 0.2303, 0.891], ["Zr", 0.807, 0.8178, 0.6937], ["O", 0.9203, 0.5358, 0.732], ["O", 0.5839, 0.6094, 0.8465], ["Ta", 0.0534, 0.0052, 0.7445], ["O", 0.5701, 0.1237, 0.8312], ["O", 0.8896, 0.8158, 0.8487], ["Zr", 0.6988, 0.7215, 0.9259], ["O", 0.3203, 0.3878, 0.8458], ["Zr", 0.3682, 0.0402, 0.814], ["O", 0.7828, 0.3131, 0.7803], ["O", 0.0026, 0.6657, 0.9134], ["Zr", 0.9802, 0.4095, 0.758], ["O", 0.703, 0.5847, 0.7047], ["O", 0.6844, 0.0344, 0.7719], ["O", 0.8307, 0.1721, 0.9638], ["O", 0.8461, 0.2462, 0.7263], ["Zr", 0.6345, 0.1733, 0.7467], ["O", 0.5201, 0.1985, 0.71], ["O", 0.6662, 0.823, 0.6652], ["O", 0.3128, 0.6596, 0.9628], ["O", 0.6599, 0.4153, 0.8513], ["O", 0.9457, 0.9259, 0.7792], ["O", 0.4963, 0.5917, 0.9048], ["Zr", 0.7115, 0.8568, 0.7799], ["O", 0.1825, 0.0168, 0.9055], ["Zr", 0.4255, 0.5834, 0.8175], ["O", 0.3208, 0.6318, 0.665], ["O", 0.7598, 0.9576, 0.8228], ["O", 0.2922, 0.8496, 0.9073], ["O", 0.1577, 0.3297, 0.6655], ["O", 0.472, 0.4811, 0.666], ["O", 0.4884, 0.7467, 0.7843], ["O", 0.6053, 0.407, 0.7453], ["Zr", 0.6637, 0.2421, 0.873], ["O", 0.1691, 0.3212, 0.9617], ["Zr", 0.1007, 0.1338, 0.9265], ["Zr", 0.133, 0.6908, 0.8161], ["O", 0.2456, 0.0464, 0.73], ["O", 0.1236, 0.4143, 0.7175], ["O", 0.0036, 0.5166, 0.6653], ["O", 0.4745, 0.9858, 0.6656], ["O", 0.1872, 0.8366, 0.9633], ["O", 0.5093, 0.011, 0.9607], ["O", 0.6989, 0.5363, 0.9092], ["O", 0.2596, 0.1433, 0.8028], ["O", 0.6877, 0.3558, 0.9623], ["O", 0.6709, 0.8754, 0.9004], ["Zr", 0.0482, 0.8233, 0.8787], ["O", 0.6758, 0.851, 0.9611], ["O", 0.2079, 0.8896, 0.8424], ["O", 0.9811, 0.6338, 0.8505], ["Zr", 0.9719, 0.2139, 0.6956], ["O", 0.264, 0.6201, 0.8298], ["Ta", 0.3086, 0.4977, 0.6962], ["Zr", 0.3846, 0.0617, 0.9242], ["O", 0.7213, 0.7751, 0.7386], ["O", 0.6613, 0.3677, 0.664], ["O", 0.3339, 0.1575, 0.9601], ["O", 0.9985, 0.2832, 0.7995], ["O", 0.8776, 0.7001, 0.6643], ["O", 0.3742, 0.3684, 0.7158], ["O", 0.2928, 0.864, 0.788], ["Zr", 0.8439, 0.9775, 0.8686], ["O", 0.0492, 0.1143, 0.8528], ["O", 0.8064, 0.1739, 0.8583], ["O", 0.1957, 0.5498, 0.9114], ["O", 0.8158, 0.3622, 0.9055], ["O", 0.3445, 0.1506, 0.6671], ["Zr", 0.787, 0.6152, 0.8304], ["O", 0.8184, 0.6631, 0.9613], ["O", 0.3972, 0.6419, 0.7244], ["O", 0.9164, 0.1128, 0.9095], ["Ta", 0.5578, 0.3938, 0.6971], ["O", 0.474, 0.1612, 0.7747], ["Zr", 0.1547, 0.2424, 0.8195], ["Zr", 0.3473, 0.766, 0.7525], ["O", 0.9196, 0.0263, 0.719], ["O", 0.5034, 0.5335, 0.962], ["Ta", 0.352, 0.9948, 0.697], ["Zr", 0.3235, 0.4906, 0.9334], ["Zr", 0.7851, 0.6164, 0.7529], ["O", 0.0089, 0.0105, 0.9631], ["O", 0.9983, 0.5277, 0.9619], ["Zr", 0.0253, 0.6702, 0.6954], ["O", 0.4726, 0.9658, 0.7296], ["O", 0.9688, 0.8025, 0.7229], ["O", 0.3592, 0.4212, 0.7866], ["O", 0.1581, 0.5955, 0.7715], ["Ta", 0.8222, 0.4938, 0.9332], ["Zr", 0.4818, 0.4266, 0.8777], ["Zr", 0.3718, 0.2744, 0.7603], ["O", 0.8942, 0.851, 0.9038], ["Ta", 0.1799, 0.6931, 0.9326], ["O", 0.9182, 0.6256, 0.792], ["Zr", 0.7776, 0.1574, 0.8126], ["Zr", 0.7049, 0.0338, 0.9318], ["O", 0.5796, 0.0815, 0.9056], ["O", 0.6871, 0.6492, 0.7915], ["O", 0.1787, 0.8541, 0.6655], ["O", 0.2256, 0.7842, 0.7152], ["O", 0.8319, 0.1741, 0.6637], ["O", 0.1462, 0.2013, 0.7553]]}, "structure_after_r2scan": {"lattice_angstrom": [[9.228, 5.328, 0.0], [-9.228, 5.328, 0.0], [0.0, 0.0, 43.671]], "sites_fractional": [["Si", 0.9994, 0.4992, 0.6278], ["Si", 0.1684, 0.8368, 0.6276], ["Si", 0.9945, 0.9988, 0.6288], ["Si", 0.1633, 0.3284, 0.6268], ["Si", 0.3295, 0.6586, 0.6283], ["Si", 0.3335, 0.1607, 0.6298], ["Si", 0.4946, 0.4939, 0.6277], ["Si", 0.6643, 0.8299, 0.6281], ["Si", 0.4954, 0.9952, 0.628], ["Si", 0.6646, 0.3356, 0.6273], ["Si", 0.8398, 0.6688, 0.6273], ["Si", 0.8291, 0.1649, 0.6263], ["C", 0.1668, 0.6669, 0.6141], ["C", 0.3332, 0.9986, 0.6128], ["C", 0.1658, 0.1627, 0.6147], ["C", 0.3307, 0.4953, 0.6128], ["C", 0.497, 0.8286, 0.6145], ["C", 0.496, 0.3298, 0.6135], ["C", 0.6659, 0.6623, 0.6146], ["C", 0.8291, 0.9975, 0.6129], ["C", 0.6621, 0.1654, 0.614], ["C", 0.8336, 0.4996, 0.6132], ["C", 0.0017, 0.8363, 0.613], ["C", 0.9985, 0.3322, 0.6131], ["Si", 0.167, 0.667, 0.5703], ["Si", 0.3332, 1.0, 0.5699], ["Si", 0.1667, 0.1655, 0.5706], ["Si", 0.3329, 0.499, 0.5698], ["Si", 0.4992, 0.8324, 0.5704], ["Si", 0.4987, 0.3323, 0.5701], ["Si", 0.6665, 0.6655, 0.5704], ["Si", 0.8326, 0.9993, 0.57], ["Si", 0.6653, 0.1663, 0.5702], ["Si", 0.8335, 0.5001, 0.5699], ["Si", 0.0007, 0.8344, 0.57], ["Si", 0.9999, 0.3334, 0.5698], ["C", 0.1667, 0.5, 0.5556], ["C", 0.3333, 0.8333, 0.5556], ["C", 0.1667, 1.0, 0.5556], ["C", 0.3333, 0.3333, 0.5556], ["C", 0.5, 0.6667, 0.5556], ["C", 0.5, 0.1667, 0.5556], ["C", 0.6667, 0.5, 0.5556], ["C", 0.8333, 0.8333, 0.5556], ["C", 0.6667, 1.0, 0.5556], ["C", 0.8333, 0.3333, 0.5556], ["C", 0.0, 0.6667, 0.5556], ["C", 0.0, 0.1667, 0.5556], ["Si", 0.1667, 0.5, 0.5122], ["Si", 0.3333, 0.8333, 0.5122], ["Si", 0.1667, 1.0, 0.5122], ["Si", 0.3333, 0.3333, 0.5122], ["Si", 0.5, 0.6667, 0.5122], ["Si", 0.5, 0.1667, 0.5122], ["Si", 0.6667, 0.5, 0.5122], ["Si", 0.8333, 0.8333, 0.5122], ["Si", 0.6667, 1.0, 0.5122], ["Si", 0.8333, 0.3333, 0.5122], ["Si", 0.0, 0.6667, 0.5122], ["Si", 0.0, 0.1667, 0.5122], ["C", 0.1667, 0.6667, 0.4978], ["C", 0.3333, 0.0, 0.4978], ["C", 0.1667, 0.1667, 0.4978], ["C", 0.3333, 0.5, 0.4978], ["C", 0.5, 0.8333, 0.4978], ["C", 0.5, 0.3333, 0.4978], ["C", 0.6667, 0.6667, 0.4978], ["C", 0.8333, 0.0, 0.4978], ["C", 0.6667, 0.1667, 0.4978], ["C", 0.8333, 0.5, 0.4978], ["C", 0.0, 0.8333, 0.4978], ["C", 0.0, 0.3333, 0.4978], ["Si", 0.1667, 0.6667, 0.4545], ["Si", 0.3333, 0.0, 0.4545], ["Si", 0.1667, 0.1667, 0.4545], ["Si", 0.3333, 0.5, 0.4545], ["Si", 0.5, 0.8333, 0.4545], ["Si", 0.5, 0.3333, 0.4545], ["Si", 0.6667, 0.6667, 0.4545], ["Si", 0.8333, 0.0, 0.4545], ["Si", 0.6667, 0.1667, 0.4545], ["Si", 0.8333, 0.5, 0.4545], ["Si", 0.0, 0.8333, 0.4545], ["Si", 0.0, 0.3333, 0.4545], ["C", 1.0, 0.5, 0.4403], ["C", 0.1667, 0.8333, 0.4403], ["C", 0.0, 0.0, 0.4403], ["C", 0.1667, 0.3333, 0.4403], ["C", 0.3333, 0.6667, 0.4403], ["C", 0.3333, 0.1667, 0.4403], ["C", 0.5, 0.5, 0.4403], ["C", 0.6667, 0.8333, 0.4403], ["C", 0.5, 1.0, 0.4403], ["C", 0.6667, 0.3333, 0.4403], ["C", 0.8333, 0.6667, 0.4403], ["C", 0.8333, 0.1667, 0.4403], ["Si", 1.0, 0.5, 0.3969], ["Si", 0.1667, 0.8333, 0.3969], ["Si", 0.0, 0.0, 0.3969], ["Si", 0.1667, 0.3333, 0.3969], ["Si", 0.3333, 0.6667, 0.3969], ["Si", 0.3333, 0.1667, 0.3969], ["Si", 0.5, 0.5, 0.3969], ["Si", 0.6667, 0.8333, 0.3969], ["Si", 0.5, 1.0, 0.3969], ["Si", 0.6667, 0.3333, 0.3969], ["Si", 0.8333, 0.6667, 0.3969], ["Si", 0.8333, 0.1667, 0.3969], ["C", 0.1667, 0.6667, 0.3825], ["C", 0.3333, 0.0, 0.3825], ["C", 0.1667, 0.1667, 0.3825], ["C", 0.3333, 0.5, 0.3825], ["C", 0.5, 0.8333, 0.3825], ["C", 0.5, 0.3333, 0.3825], ["C", 0.6667, 0.6667, 0.3825], ["C", 0.8333, 0.0, 0.3825], ["C", 0.6667, 0.1667, 0.3825], ["C", 0.8333, 0.5, 0.3825], ["C", 0.0, 0.8333, 0.3825], ["C", 0.0, 0.3333, 0.3825], ["H", 0.1667, 0.6667, 0.358], ["H", 0.3333, 0.0, 0.358], ["H", 0.1667, 0.1667, 0.358], ["H", 0.3333, 0.5, 0.358], ["H", 0.5, 0.8333, 0.358], ["H", 0.5, 0.3333, 0.358], ["H", 0.6667, 0.6667, 0.358], ["H", 0.8333, 0.0, 0.358], ["H", 0.6667, 0.1667, 0.358], ["H", 0.8333, 0.5, 0.358], ["H", 0.0, 0.8333, 0.358], ["H", 0.0, 0.3333, 0.358], ["Si", 0.0003, 0.5041, 0.0003], ["Si", 0.1709, 0.8355, 0.0003], ["Si", 0.0019, 0.0012, 0.0002], ["Si", 0.1665, 0.3297, 0.9997], ["Si", 0.3313, 0.6663, 0.0008], ["Si", 0.3339, 0.1653, 0.9979], ["Si", 0.5024, 0.5063, 0.9993], ["Si", 0.6697, 0.8372, 0.9996], ["Si", 0.5019, 0.0027, 0.9987], ["Si", 0.6692, 0.336, 0.0002], ["Si", 0.8327, 0.6678, 0.9992], ["Si", 0.8346, 0.1691, 0.0005], ["C", 0.1669, 0.6677, 0.015], ["C", 0.3364, 0.0024, 0.014], ["C", 0.1692, 0.1665, 0.0143], ["C", 0.3327, 0.4996, 0.014], ["C", 0.5008, 0.8345, 0.0131], ["C", 0.5003, 0.3355, 0.0125], ["C", 0.6688, 0.6705, 0.0141], ["C", 0.8349, 0.0019, 0.0145], ["C", 0.667, 0.1684, 0.0143], ["C", 0.834, 0.5025, 0.0145], ["C", 0.0012, 0.8332, 0.0134], ["C", 0.0023, 0.3366, 0.0135], ["Si", 0.1664, 0.6666, 0.0579], ["Si", 0.3341, 0.0008, 0.0573], ["Si", 0.1675, 0.1666, 0.0574], ["Si", 0.333, 0.4995, 0.0574], ["Si", 0.5002, 0.8337, 0.0572], ["Si", 0.4995, 0.3333, 0.0568], ["Si", 0.6672, 0.6675, 0.0574], ["Si", 0.8334, 1.0, 0.0576], ["Si", 0.6662, 0.1667, 0.0574], ["Si", 0.8335, 0.5006, 0.0576], ["Si", 1.0, 0.8329, 0.0572], ["Si", 0.0006, 0.3341, 0.0573], ["C", 0.1667, 0.5, 0.0719], ["C", 0.3333, 0.8333, 0.0719], ["C", 0.1667, 1.0, 0.0719], ["C", 0.3333, 0.3333, 0.0719], ["C", 0.5, 0.6667, 0.0719], ["C", 0.5, 0.1667, 0.0719], ["C", 0.6667, 0.5, 0.0719], ["C", 0.8333, 0.8333, 0.0719], ["C", 0.6667, 1.0, 0.0719], ["C", 0.8333, 0.3333, 0.0719], ["C", 0.0, 0.6667, 0.0719], ["C", 0.0, 0.1667, 0.0719], ["Si", 0.1667, 0.5, 0.1153], ["Si", 0.3333, 0.8333, 0.1153], ["Si", 0.1667, 1.0, 0.1153], ["Si", 0.3333, 0.3333, 0.1153], ["Si", 0.5, 0.6667, 0.1153], ["Si", 0.5, 0.1667, 0.1153], ["Si", 0.6667, 0.5, 0.1153], ["Si", 0.8333, 0.8333, 0.1153], ["Si", 0.6667, 1.0, 0.1153], ["Si", 0.8333, 0.3333, 0.1153], ["Si", 0.0, 0.6667, 0.1153], ["Si", 0.0, 0.1667, 0.1153], ["C", 0.1667, 0.6667, 0.1298], ["C", 0.3333, 0.0, 0.1298], ["C", 0.1667, 0.1667, 0.1298], ["C", 0.3333, 0.5, 0.1298], ["C", 0.5, 0.8333, 0.1298], ["C", 0.5, 0.3333, 0.1298], ["C", 0.6667, 0.6667, 0.1298], ["C", 0.8333, 0.0, 0.1298], ["C", 0.6667, 0.1667, 0.1298], ["C", 0.8333, 0.5, 0.1298], ["C", 0.0, 0.8333, 0.1298], ["C", 0.0, 0.3333, 0.1298], ["Si", 0.1667, 0.6667, 0.173], ["Si", 0.3333, 0.0, 0.173], ["Si", 0.1667, 0.1667, 0.173], ["Si", 0.3333, 0.5, 0.173], ["Si", 0.5, 0.8333, 0.173], ["Si", 0.5, 0.3333, 0.173], ["Si", 0.6667, 0.6667, 0.173], ["Si", 0.8333, 0.0, 0.173], ["Si", 0.6667, 0.1667, 0.173], ["Si", 0.8333, 0.5, 0.173], ["Si", 0.0, 0.8333, 0.173], ["Si", 0.0, 0.3333, 0.173], ["C", 1.0, 0.5, 0.1873], ["C", 0.1667, 0.8333, 0.1873], ["C", 0.0, 0.0, 0.1873], ["C", 0.1667, 0.3333, 0.1873], ["C", 0.3333, 0.6667, 0.1873], ["C", 0.3333, 0.1667, 0.1873], ["C", 0.5, 0.5, 0.1873], ["C", 0.6667, 0.8333, 0.1873], ["C", 0.5, 1.0, 0.1873], ["C", 0.6667, 0.3333, 0.1873], ["C", 0.8333, 0.6667, 0.1873], ["C", 0.8333, 0.1667, 0.1873], ["Si", 1.0, 0.5, 0.2306], ["Si", 0.1667, 0.8333, 0.2306], ["Si", 0.0, 0.0, 0.2306], ["Si", 0.1667, 0.3333, 0.2306], ["Si", 0.3333, 0.6667, 0.2306], ["Si", 0.3333, 0.1667, 0.2306], ["Si", 0.5, 0.5, 0.2306], ["Si", 0.6667, 0.8333, 0.2306], ["Si", 0.5, 1.0, 0.2306], ["Si", 0.6667, 0.3333, 0.2306], ["Si", 0.8333, 0.6667, 0.2306], ["Si", 0.8333, 0.1667, 0.2306], ["C", 0.1667, 0.6667, 0.2451], ["C", 0.3333, 0.0, 0.2451], ["C", 0.1667, 0.1667, 0.2451], ["C", 0.3333, 0.5, 0.2451], ["C", 0.5, 0.8333, 0.2451], ["C", 0.5, 0.3333, 0.2451], ["C", 0.6667, 0.6667, 0.2451], ["C", 0.8333, 0.0, 0.2451], ["C", 0.6667, 0.1667, 0.2451], ["C", 0.8333, 0.5, 0.2451], ["C", 0.0, 0.8333, 0.2451], ["C", 0.0, 0.3333, 0.2451], ["H", 0.1667, 0.6667, 0.2696], ["H", 0.3333, 0.0, 0.2696], ["H", 0.1667, 0.1667, 0.2696], ["H", 0.3333, 0.5, 0.2696], ["H", 0.5, 0.8333, 0.2696], ["H", 0.5, 0.3333, 0.2696], ["H", 0.6667, 0.6667, 0.2696], ["H", 0.8333, 0.0, 0.2696], ["H", 0.6667, 0.1667, 0.2696], ["H", 0.8333, 0.5, 0.2696], ["H", 0.0, 0.8333, 0.2696], ["H", 0.0, 0.3333, 0.2696], ["O", 0.9735, 0.999, 0.6663], ["O", 0.287, 0.3142, 0.9081], ["O", 0.4723, 0.2216, 0.8917], ["Zr", 0.8046, 0.8083, 0.6941], ["O", 0.9192, 0.5244, 0.7318], ["O", 0.5858, 0.5993, 0.8468], ["Ta", 0.0513, 0.9892, 0.7456], ["O", 0.5736, 0.1117, 0.8314], ["O", 0.8926, 0.8059, 0.8484], ["Zr", 0.6993, 0.7144, 0.926], ["O", 0.3221, 0.3773, 0.8455], ["Zr", 0.3716, 0.0242, 0.8145], ["O", 0.7805, 0.2967, 0.7795], ["O", 0.0012, 0.6558, 0.9134], ["Zr", 0.9789, 0.3939, 0.7575], ["O", 0.6988, 0.5733, 0.705], ["O", 0.6846, 0.0194, 0.7715], ["O", 0.8314, 0.1678, 0.9636], ["O", 0.844, 0.2308, 0.7256], ["Zr", 0.6364, 0.1566, 0.7461], ["O", 0.5153, 0.1861, 0.7109], ["O", 0.6675, 0.8193, 0.6655], ["O", 0.3125, 0.6539, 0.9629], ["O", 0.6606, 0.4041, 0.8517], ["O", 0.9403, 0.8956, 0.7791], ["O", 0.4972, 0.5852, 0.9047], ["Zr", 0.7085, 0.8417, 0.7801], ["O", 0.1828, 0.0092, 0.9056], ["Zr", 0.4276, 0.5691, 0.8172], ["O", 0.3191, 0.6242, 0.6655], ["O", 0.7615, 0.9466, 0.8226], ["O", 0.2911, 0.8407, 0.9075], ["O", 0.1556, 0.3232, 0.6651], ["O", 0.4699, 0.4736, 0.6663], ["O", 0.4867, 0.7337, 0.7841], ["O", 0.6037, 0.3951, 0.7455], ["Zr", 0.6638, 0.2309, 0.8732], ["O", 0.1716, 0.3179, 0.9619], ["Zr", 0.1059, 0.1284, 0.9273], ["Zr", 0.1306, 0.6744, 0.8159], ["O", 0.2434, 0.0362, 0.73], ["O", 0.1225, 0.3942, 0.718], ["O", 0.0026, 0.5098, 0.6652], ["O", 0.4746, 0.9807, 0.6656], ["O", 0.1889, 0.8322, 0.9631], ["O", 0.5101, 0.008, 0.9608], ["O", 0.6985, 0.5283, 0.9093], ["O", 0.275, 0.1373, 0.8056], ["O", 0.6864, 0.3498, 0.9625], ["O", 0.6745, 0.8691, 0.9004], ["Zr", 0.0501, 0.8126, 0.8787], ["O", 0.6775, 0.8471, 0.9611], ["O", 0.2095, 0.8733, 0.8425], ["O", 0.9799, 0.6217, 0.8507], ["Zr", 0.9702, 0.1993, 0.6942], ["O", 0.2614, 0.6027, 0.8285], ["Ta", 0.3074, 0.4852, 0.6959], ["Zr", 0.385, 0.0529, 0.9248], ["O", 0.7195, 0.7649, 0.7384], ["O", 0.6597, 0.358, 0.6644], ["O", 0.3304, 0.1517, 0.96], ["O", 0.9986, 0.2738, 0.7984], ["O", 0.8747, 0.6936, 0.6645], ["O", 0.3699, 0.3535, 0.7159], ["O", 0.2894, 0.8476, 0.7879], ["Zr", 0.8479, 0.9684, 0.8682], ["O", 0.0492, 0.1052, 0.8508], ["O", 0.8089, 0.1651, 0.858], ["O", 0.1953, 0.5422, 0.9117], ["O", 0.8134, 0.3498, 0.9065], ["O", 0.3465, 0.1489, 0.6673], ["Zr", 0.7868, 0.6032, 0.8307], ["O", 0.8177, 0.6566, 0.9613], ["O", 0.3942, 0.6274, 0.7244], ["O", 0.9209, 0.1034, 0.9094], ["Ta", 0.5541, 0.3811, 0.6972], ["O", 0.4752, 0.143, 0.7745], ["Zr", 0.159, 0.2335, 0.8178], ["Zr", 0.3444, 0.7519, 0.7524], ["O", 0.9243, 0.0193, 0.7204], ["O", 0.5044, 0.5306, 0.9622], ["Ta", 0.3506, 0.9835, 0.6969], ["Zr", 0.3257, 0.4859, 0.9336], ["Zr", 0.7837, 0.6032, 0.7529], ["O", 0.0068, 0.0054, 0.9632], ["O", 0.9978, 0.5233, 0.9621], ["Zr", 0.023, 0.6602, 0.6954], ["O", 0.4704, 0.9512, 0.7288], ["O", 0.9665, 0.7911, 0.7226], ["O", 0.3647, 0.408, 0.7864], ["O", 0.1554, 0.5811, 0.7705], ["Ta", 0.8207, 0.485, 0.9334], ["Zr", 0.4819, 0.4172, 0.8781], ["Zr", 0.375, 0.2567, 0.7608], ["O", 0.8939, 0.8386, 0.9033], ["Ta", 0.1786, 0.6847, 0.9331], ["O", 0.9135, 0.6067, 0.7922], ["Zr", 0.7798, 0.1457, 0.8125], ["Zr", 0.7089, 0.0284, 0.9318], ["O", 0.5784, 0.0691, 0.9053], ["O", 0.6831, 0.6339, 0.7916], ["O", 0.1773, 0.8498, 0.6659], ["O", 0.2234, 0.7743, 0.7151], ["O", 0.8292, 0.1694, 0.6635], ["O", 0.1454, 0.178, 0.762]]}, "definitions": "The barrier for holes is the channel's valence edge less the insulator's, and that for electrons is the insulator's conduction edge less the channel's. By our own rule, the glass's valence edge passes over one filled level for every 20 anions, which in oxides usually puts it 0.2 to 0.7 eV under the highest, and with nitrogen can put it further. Its conduction edge passes over up to as many empty levels that are spread over fewer than ten atoms.", "run_times": ["r²SCAN and HSE06 on the channel's crystal (8 atoms): 8 s on 16 vCPUs (Intel Xeon).", "melt, quench and vibrations of the glass with PET-MAD, 6 runs (93 atoms): 1,764 to 1,951 s each on 4 vCPUs (AMD EPYC).", "r²SCAN relaxation of the glass in the DFT code, 6 runs (93 atoms): 109 to 373 s each on 16 vCPUs (AMD EPYC, Intel Xeon).", "levels of the glass in the DFT code, once with HSE06 and twice with dielectric-dependent PBE0, 6 runs (93 atoms): 173 to 375 s each on 16 vCPUs (AMD EPYC).", "melt and quench of the insulator on the channel with PET-MAD, 10 runs (273 atoms): 661 to 1,506 s each on 16 vCPUs (AMD EPYC, Intel Xeon).", "r²SCAN relaxation of the stack in the DFT code, 10 runs (369 atoms): 159 to 1,036 s each on 16 vCPUs (AMD EPYC, Intel Xeon)."]}